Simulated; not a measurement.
{"formula": "ScMnGa5", "space_group": "P4/mmm", "property": "altermagnetism and spin splitting", "method": {"name": "r²SCAN", "program": "dft", "known_error": "Its classing of a given order agreed with a second analysis for all 137 antiferromagnets in our tests, so it is as sure as the calculated order and structure."}, "notes": ["In the calculated order, spins are opposed in all of the Mn–Mn pairs at 4.19 Å and in none at 5.93 Å. The real crystal's pattern can be another.", "The remaining notes are on the crystal's structure and ground state.", "r²SCAN can give a metal moments that are too large, or that the real one lacks, and can choose the wrong order."], "caution": "The crystal's structure or ground state is in some doubt; see the notes after the results.", "values": {"is_altermagnet": false, "largest_spin_moment_within_a_sphere_μB": 2.88}, "structure": {"cell": {"a": 4.192, "c": 6.685}, "sites": [["Sc", "1a", 0, 0, 0], ["Mn", "1b", 0, 0, 0.5], ["Ga", "1c", 0.5, 0.5, 0], ["Ga", "4i", 0, 0.5, 0.2966]], "relaxed_in": "r²SCAN", "starting_structure": "a calculated one from the Alexandria database"}, "ground_state": {"method": "r²SCAN", "program": "dft", "energy_above_hull_meV_per_atom": 14, "magnetic_order": "antiferromagnetic"}, "notes_on_the_results": {"notes": ["It isn't an altermagnet, since a translation takes one spin's atoms to the other's, which makes the two spins' bands the same at every k-point. None of the orders that were searched is one.", "The remaining notes are on the crystal's structure and ground state.", "Against the structure on which the magnetic orders were first compared, the lowest one's relaxation strains the crystal by up to 1.3%."]}}